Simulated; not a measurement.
{"formula": "Y2S3", "space_group": "P2_1/m", "property": "surface energy and band edges", "of": {"face": "(1 0 -2)", "termination": "S, with S at 0.21 Å and 2 S at 0.40 Å beneath it as cut"}, "method": {"name": "r²SCAN on a slab, with HSE06 for the band edges that are marked so", "program": "dft", "known_error": "In our tests on ten faces, ionisation energies were on average 0.4 eV off in HSE06 and 0.8 in r²SCAN, and up to 1.1 and 1.7 too low (MgO), and seven faces' affinities 0.3 and 0.4 eV off on average, and up to 0.9 and 1.2; the surface energy is untested."}, "notes": ["Those differ slightly, which adds to the error of any difference between the runs, and can by itself fail a check.", "The cut breaks 12.0 Y–S (2.73 to 2.95 Å) bonds per nm², for the two new faces together.", "The slab is bare and stoichiometric. A learned potential (PET-OMat) chose its cut and starting positions, from which r²SCAN relaxed it, with its middle held. A reconstruction may have been missed.", "The remaining notes are on the crystal's structure and ground state.", "A real form can lie above another if it is made at high pressure or temperature. DFT can also misrank two forms, as r²SCAN puts rutile above anatase, and hcp Co above bcc.", "The gap in r²SCAN is typically 20 to 30% too narrow, by our tests."], "caution": "Some of these results are doubtful; see the notes after them.", "values": {"surface_energy_J_per_m2": 0.48, "ionisation_energy_eV": 6.46, "electron_affinity_eV": 4.59, "ionisation_energy_hse06_eV": 6.83, "electron_affinity_hse06_eV": 4.44, "gap_at_face_eV": 1.87, "tensile_surface_stress_averaged_over_directions_N_per_m": 1.8, "outer_atoms_move_out_from_slab_middle_A": {"S": -0.34}}, "structure": {"cell": {"a": 10.201, "b": 4.033, "c": 17.646, "beta": 98.63}, "sites": [["Y", "2e", 0.013, 0.25, 0.101], ["Y", "2e", 0.3112, 0.25, 0.4798], ["Y", "2e", 0.3126, 0.25, 0.7796], ["Y", "2e", 0.3757, 0.25, 0.0699], ["Y", "2e", 0.6702, 0.25, 0.7185], ["Y", "2e", 0.9513, 0.25, 0.3852], ["S", "2e", 0.1323, 0.25, 0.9687], ["S", "2e", 0.1816, 0.25, 0.3184], ["S", "2e", 0.2306, 0.25, 0.6273], ["S", "2e", 0.4484, 0.25, 0.9248], ["S", "2e", 0.4928, 0.25, 0.2319], ["S", "2e", 0.5491, 0.25, 0.5757], ["S", "2e", 0.7897, 0.25, 0.8687], ["S", "2e", 0.8619, 0.25, 0.2177], ["S", "2e", 0.8844, 0.25, 0.5327]], "relaxed_in": "r²SCAN", "starting_structure": "a measured one from the Crystallography Open Database", "slab": {"atoms": 180, "thickness_A": 21.5, "surface_cell": {"a": 8.07, "b": 25.22, "gamma": 80.8}}}, "ground_state": {"method": "r²SCAN", "program": "dft", "energy_above_hull_meV_per_atom": 9, "magnetic_order": "none"}, "notes_on_the_results": {"notes": ["Relaxing forms new Y–S bonds of 2.65 Å in place of severed ones.", "It moves Y atoms by up to 2.7 Å, so the values are of a face that has rearranged, and may no longer end as it was cut.", "The surface stress isn't converged with thickness: a thinner slab gives 1.4 N/m.", "The remaining notes are on the crystal's structure and ground state.", "The crystal lies 9 meV per atom above another structure of this formula, one built by analogy with a form of Tm₂S₃, in space group Ia-3."]}, "run_times": {"this_property": ["The learned potential PET-OMat, first guess at the structure, which DFT may not use (30 atoms): 14 s on 4 vCPUs (AMD EPYC).", "The learned potential PET-OMat, screening and relaxations of candidate slabs, 4 runs: from 68 s (at most 128 atoms, 1 face) to 7.8 min (at most 128 atoms, 14 faces) on 16 vCPUs (Intel Xeon), summing to 14 min.", "r²SCAN relaxation in a fixed cell, 6 runs (cell with vacuum): from 27 s (30 atoms, 8 k-points, 4 steps) to 3.5 min (180 atoms, 2 k-points, 11 steps) on 16 vCPUs (AMD EPYC), summing to 11 min.", "r²SCAN single point, 9 runs: from 21 s (60 atoms, 18 k-points) to 2.3 min (180 atoms, 6 k-points, cell with vacuum) on 16 vCPUs (AMD EPYC), summing to 8.2 min.", "r²SCAN single point, 3 runs (30 atoms): from 25 s (20 k-points) to 51 s (10 k-points, cell with vacuum) on 4 vCPUs (AMD EPYC), summing to 1.8 min.", "r²SCAN single point with band energies, 3 runs (cell with vacuum): from 80 s (60 atoms, 10 k-points, bands at 21 k-points) to 6.7 min (180 atoms, 3 k-points, bands at 9 k-points) on 16 vCPUs (AMD EPYC), summing to 14 min.", "r²SCAN single point with band energies, 2 runs (30 atoms, bands at 1 k-point): 19 s (15 k-points) and 20 s (18 k-points) on 4 vCPUs (AMD EPYC).", "HSE06 single point (30 atoms, 18 k-points): 19 s on 32 vCPUs (AMD EPYC).", "HSE06 single point (120 atoms, 2 k-points, cell with vacuum): 99 min on 32 vCPUs (AMD EPYC).", "HSE06 single point (30 atoms, 6 k-points, cell with vacuum): 6.6 min on 16 vCPUs (AMD EPYC).", "Together these used 68 vCPU-hours.", "These runs were for 3 cuts of its faces together."]}}